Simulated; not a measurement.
{"formula": "GdCuO3", "space_group": "R-3c", "property": "dielectric response", "method": {"name": "r²SCAN finite displacements for the vibrations and the Born charges, by forces and Berry phases, and HSE06 perturbation theory for the electronic permittivity, at 0 K, in its magnetic order and averaged over that order's domains", "program": "dft", "known_error": "In our tests of this method on magnetic insulators in which HSE06 gave a value, most of them with a U, the electronic permittivity was typically 5% from the measured one (12 crystals, whose mean errors reached 10%), and the static one typically 7% (15, many measured at room temperature, whose mean errors reached 21%)."}, "notes": ["Perturbation theory here doesn't take r²SCAN with spin, so the electronic permittivity is HSE06's, on the same structure.", "The indices and the reflectance, at normal incidence, hold well below the gap and above the vibrations, and the polarisability is by Clausius and Mossotti's relation. A single permittivity is a mean over directions, and the single index and the reflectance follow from the mean electronic permittivity. The principal indices are listed lowest first, and the birefringence is their spread.", "Tensors have x along a and y in the plane of a and b, and a Born tensor is that of the atom at its site's listed position, with a row for each direction of the field.", "The listed frequencies are harmonic, at Γ and transverse, with each degenerate set given once. Stability away from Γ wasn't calculated.", "The remaining notes are on the crystal's structure and ground state.", "r²SCAN can choose the wrong magnetic order, or give one to a crystal that really has none."], "caution": "Some of these results are doubtful; see the notes after them.", "structure": {"cell": {"a": 5.44, "c": 12.682}, "sites": [["Gd", "6a", 0, 0, 0.25], ["Cu", "6b", 0, 0, 0], ["O", "18e", 0.4195, 0, 0.25]], "relaxed_in": "r²SCAN", "starting_structure": "a calculated one from the Alexandria database"}, "values": {"static_permittivity": 35.7, "electronic_permittivity": 9.44, "ionic_permittivity": 26.2, "refractive_index": 3.07, "principal_refractive_indices": [2.948, 3.133, 3.133], "birefringence": 0.186, "reflectance_below_the_gap": 0.259, "electronic_polarisability_Å3_per_formula_unit": 9.54, "static_permittivity_tensor": [[26.3, 0, 0], [0, 26.3, 0], [0, 0, 54.4]], "electronic_permittivity_tensor": [[9.82, 0, 0], [0, 9.82, 0], [0, 0, 8.69]], "born_charges_e": [{"site": "Gd", "mean": 4.04, "tensor": [[4.26, 0, 0], [0, 4.26, 0], [0, 0, 3.62]]}, {"site": "Cu", "mean": 3.21, "tensor": [[3.49, -0.87, 0], [0.87, 3.49, 0], [0, 0, 2.65]]}, {"site": "O", "mean": -2.42, "tensor": [[-2.19, 0, 0], [0, -2.97, -0.64], [0, -0.77, -2.09]]}], "infrared_active_frequencies_cm-1": [81, 132, 244, 292, 314, 413, 572, 610], "permittivity_that_each_adds": [14.0, 6.53, 0.04, 0.6, 0.44, 3.23, 0.6, 0.75], "other_optical_frequencies_cm-1": [42, 83, 196, 317, 341, 363, 445, 463, 485, 612], "highest_polar_longitudinal_frequency_cm-1": 664}, "ground_state": {"method": "r²SCAN", "program": "dft", "energy_above_hull_meV_per_atom": 44, "magnetic_order": "antiferromagnetic"}, "notes_on_the_results": {"notes": ["Of the 26.2 that the ions add to the mean permittivity, 14.0 comes from the vibration at 81 cm⁻¹ (kinetic energy 42% O, 39% Gd and 19% Cu), 6.53 from that at 132 cm⁻¹ (53% O, 27% Gd and 20% Cu) and 3.23 from that at 413 cm⁻¹ (76% O and 22% Cu). The polar vibrations' mean frequency, weighted by what each adds and taken over inverse squares, is 101 cm⁻¹.", "The lowest optical vibration's kinetic energy is 59% O and 41% Gd, and the highest one's 100% O.", "Where the gap without exact exchange is narrow or closed, as it is here, HSE06's electronic permittivity can be far off.", "Whether it has a gap depends on its magnetic state, since it is a metal in at least one other that was tried.", "The structure's symmetry forbids piezoelectricity.", "For comparison, the crystal was relaxed again and calculated wholly in PBEsol, with a U of 7 eV on Cu. Its volume there is 0.1% smaller. That gives a mean electronic permittivity of 26.03 and a static one of 62.3, with the lowest vibration at 39 cm⁻¹. That relaxation, and any run in PBEsol with phonons or Berry phases, count in this record's times, but not in its values.", "The remaining notes are on the crystal's structure and ground state.", "Another structure of this formula, one built by analogy in space group Pnma, lies 16 meV per atom below the crystal.", "Without a U, the gap in r²SCAN of a compound with moments on an open d shell can be several times too narrow."]}, "run_times": {"this_property": ["r²SCAN finite-difference Γ-point phonons with their ground state (10 atoms, 6×6×6 k-mesh, spin-polarised): 11 min on 16 vCPUs (AMD EPYC).", "r²SCAN single point with Berry-phase polarisation (10 atoms, 7×7×7 k-mesh, spin-polarised): 2.8 min on 4 vCPUs (AMD EPYC).", "r²SCAN single point with Berry-phase polarisation, 10 runs (10 atoms, 7×7×7 k-mesh, spin-polarised): 98 s to 2.3 min each on 16 vCPUs (AMD EPYC), summing to 20 min.", "HSE06 single point (10 atoms, 4×4×4 k-mesh, spin-polarised): 30 s on 16 vCPUs (AMD EPYC).", "HSE06 DFPT permittivity and Born charges with their ground state (10 atoms, 4×4×4 k-mesh, 6×6×6 k-mesh for the field's response in a reduced basis, 8×8×8 k-mesh for the sum of the electric susceptibility, 3×3×3 k-mesh for the exact exchange in that response, spin-polarised): 19 min on 16 vCPUs (AMD EPYC).", "PBEsol+U single point, 9 runs (10 atoms, spin-polarised): from 8 s (4×4×4 k-mesh, light settings) to 29 s (8×8×8 k-mesh) on 4 vCPUs (AMD EPYC), summing to 2.2 min.", "PBEsol+U relaxation (10 atoms, 243 k-points, spin-polarised, 5 steps): 14 s on 16 vCPUs (AMD EPYC).", "PBEsol+U search for the lowest filling of the orbitals (10 atoms, 3×3×3 k-mesh, spin-polarised, light settings): 4 s on 4 vCPUs (AMD EPYC).", "PBEsol+U single point with band energies (10 atoms, 7×7×7 k-mesh, bands at 174 k-points, spin-polarised): 21 s on 16 vCPUs (AMD EPYC).", "PBEsol+U single point with band energies (10 atoms, 7×7×7 k-mesh, bands at 26 k-points, spin-polarised): 23 s on 4 vCPUs (AMD EPYC).", "PBEsol+U DFPT Γ-point phonons, permittivity and Born charges with their ground state (10 atoms, 7×7×7 k-mesh, 8×8×8 k-mesh for the field's response in a reduced basis, 12×12×12 k-mesh for the sum of the electric susceptibility, spin-polarised): 15 min on 16 vCPUs (AMD EPYC).", "PBEsol+U DFPT Γ-point phonons with their ground state (10 atoms, 11×11×11 k-mesh, spin-polarised): 2.1 h on 16 vCPUs (AMD EPYC).", "Together these used 51 vCPU-hours."]}}